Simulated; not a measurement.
{"about": "The threshold displacement energy is the least kinetic energy that one atom of a crystal has to be given for a defect to be left behind. It decides which ions and electrons damage the crystal in plasma etching, ion implantation and electron microscopy, and it depends strongly on the direction of the kick.", "case": "Se, bonded to 3 W, in WSe2 (2H structure), kicked in one direction (random direction 5, along [−1 0.04 0.96 0.42], 4° from pointing at a bonded neighbour)", "series": ["Displacing Se, bonded to 3 W, in WSe2 (2H structure), as the kick's direction (indexed in hexagonal axes) changes", "Displacing an atom X, bonded to 3 A, in crystals AX2 of the 2H structure, with the kick's direction fixed (random direction 5, along [−1 0.04 0.96 0.42], 4° from pointing at a bonded neighbour), as the crystal changes"], "method": "Born–Oppenheimer molecular dynamics in r²SCAN, in VASP (plane waves to 300 eV, the PAW files W_sv, Se, the Γ point alone, no spin, and Gaussian smearing of 0.1 eV), in a cell of 150 atoms at the lattice constants of r²SCAN+rVV10. One atom of the relaxed crystal is given the kick, and our own velocity Verlet integrator moves the atoms on VASP's forces. Friction on the half of the atoms that lie farthest from the kick stands in for the rest of the crystal. A trajectory ends once every atom is back on a site of its own element, though not necessarily its first one, or once the damage has stopped changing. What is left is then relaxed, and counts as damage if an atom is still out of place and the cell lies over 0.5 eV above the perfect one. The kick is raised in strides of 20%, or more while no atom gets far, and the first stride that leaves damage is halved. Where an atom first went over 1.8 bonds and came back, at under two thirds of the threshold, the kicks 9.5% on either side are tried too. This is the bulk crystal, in which the next layer stops an atom that would leave a monolayer.", "limits": "The nuclei are classical and start at rest, with no thermal or zero-point motion, which would blur the threshold. The electrons stay in their lowest state without spin, so excited states and doping play no part. The cell as a whole is neutral, though a vacancy and an interstitial in it can take opposite charges. Damage counts as lasting if it's still there at the end, however small the barrier to its healing, so much of it may not survive at room temperature. A stronger kick doesn't always leave more damage, and a narrow window of damage can be missed between the kicks that were tried, or below them.", "tests_of_the_method": "The cell's size, the friction and the rules for ending a trajectory were tested without DFT, on 180 thresholds in eight classical models of Si, diamond, SiC, GaN, CdTe, quartz and MgO, against longer runs in cells of about 4,000 atoms with no friction, and with the damage relaxed in both. Of the thresholds for any damage, 60% were the same and 86% within 20%, but 8% differed by over a factor of 1.5, and those for a vacancy and an interstitial did about as well. In the same models a search in steps of 9.5% found a lower window of damage in a tenth of the cases, a median 30% lower. The PAW files' errors at short range are from two free atoms' energy in r²SCAN, in VASP at 400 eV, less that with all electrons, in PySCF. Of 24 relaxed vacancy–interstitial pairs that were drawn at random (in Al2O3, AlN, GaAs, Ge, MgO, Si3N4, SiC, SiGe, SiO2), and run for 0.5 ps at about 250 K, 24 lasted. ", "lab_check": "In crystals of this sort these thresholds haven't been checked against measurements. In oxides, the same method's least thresholds for O came out 60% and 72% under two measured ones.", "crystal_in_r²SCAN": {"name": "WSe2 (2H structure)", "axes_in_which_directions_are_indexed_Å": {"a": [3.305, 0.0, 0.0], "b": [-1.653, 2.863, 0.0], "c": [0.0, 0.0, 13.18]}, "volume_per_atom_Å³": 20.78, "masses_Da": {"W": 183.84, "Se": 78.97}, "shortest_distance_between_the_supercell's_images_Å": 15.8, "the_struck_atom's_bonds_Å": {"W": [2.53, 2.53, 2.53]}, "note": "The cell, and so its axes and volume, are r²SCAN+rVV10's.", "the_struck_atom's_Bader_charge": -0.55, "mean_Bader_charges": {"W": 1.09, "Se": -0.55}}, "direction": {"name": "random direction 5, along [−1 0.04 0.96 0.42], 4° from pointing at a bonded neighbour", "unit_vector": [-0.632, -0.336, 0.698], "atoms_near_its_line": [{"element": "W", "ahead_Å": 0.44, "aside_Å": 2.49}, {"element": "W", "ahead_Å": 0.52, "aside_Å": 2.48}, {"element": "Se", "ahead_Å": 2.32, "aside_Å": 2.38}, {"element": "W", "ahead_Å": 2.53, "aside_Å": 0.16}, {"element": "Se", "ahead_Å": 4.33, "aside_Å": 1.8}, {"element": "Se", "ahead_Å": 4.42, "aside_Å": 1.59}]}, "threshold_displacement_energy_in_r²SCAN": {"for_any_lasting_damage": {"eV": 34.2, "between_eV": [32.6, 35.7]}, "for_a_vacancy_and_an_interstitial": {"eV": 34.2, "between_eV": [32.6, 35.7]}, "about": "Each is the middle of the two kicks that it lies between. The second needs an empty site: one that is left over when as many sites as possible are each given an atom of their own, within 0.8 of their shortest bond, or 0.65 for an atom of another element that has a nearer site. The second is usually sought up to three times the first, or 153 eV. The first also counts switched bonds and swapped atoms, if they cost over 0.5 eV. Either counts damage among any of the crystal's elements, and not only the struck one."}, "kicks_tried_in_r²SCAN": [{"kick_eV": 6.91, "outcome": "no damage: the crystal healed", "farthest_move_of_the_struck_atom_Å": 0.7, "most_kinetic_energy_of_another_atom_eV": 3.5, "fs": 81, "steps": 19, "drift_in_energy_as_percent_of_the_kick": 1.2}, {"kick_eV": 11.9, "outcome": "no damage: the crystal healed", "farthest_move_of_the_struck_atom_Å": 1.11, "most_kinetic_energy_of_another_atom_eV": 6.6, "fs": 415, "steps": 73, "drift_in_energy_as_percent_of_the_kick": -0.3}, {"kick_eV": 17.2, "outcome": "no damage: the crystal healed", "farthest_move_of_the_struck_atom_Å": 1.44, "most_kinetic_energy_of_another_atom_eV": 10.1, "fs": 428, "steps": 82, "drift_in_energy_as_percent_of_the_kick": -0.3}, {"kick_eV": 20.6, "outcome": "no damage: the crystal healed", "farthest_move_of_the_struck_atom_Å": 1.63, "most_kinetic_energy_of_another_atom_eV": 12.5, "fs": 378, "steps": 76, "drift_in_energy_as_percent_of_the_kick": -0.2}, {"kick_eV": 24.8, "outcome": "no damage: the crystal healed", "farthest_move_of_the_struck_atom_Å": 1.88, "most_kinetic_energy_of_another_atom_eV": 15.5, "fs": 391, "steps": 86, "drift_in_energy_as_percent_of_the_kick": -0.5}, {"kick_eV": 29.7, "outcome": "no damage: the crystal healed", "farthest_move_of_the_struck_atom_Å": 2.17, "most_kinetic_energy_of_another_atom_eV": 19.0, "fs": 491, "steps": 108, "drift_in_energy_as_percent_of_the_kick": -0.6}, {"kick_eV": 32.6, "outcome": "no damage: the crystal healed", "farthest_move_of_the_struck_atom_Å": 2.34, "most_kinetic_energy_of_another_atom_eV": 21.0, "fs": 593, "steps": 123, "drift_in_energy_as_percent_of_the_kick": -0.5}, {"kick_eV": 35.7, "outcome": "damage (empty sites: 1 W; atoms between sites or sharing one: 1 Se and 1 W)", "farthest_move_of_the_struck_atom_Å": 2.49, "most_kinetic_energy_of_another_atom_eV": 23.4, "stored_energy_eV": 9.05, "fs": 1528, "steps": 252, "drift_in_energy_as_percent_of_the_kick": -1.6}], "course_of_the_weakest_damaging_kick_in_r²SCAN": {"kick_eV": 35.7, "columns": ["fs", "the struck atom's distance from its site, Å", "its kinetic energy, eV", "the cell's potential energy, eV"], "rows": [[6.09, 0.56, 31.67, 3.94], [8.71, 0.78, 25.08, 10.24], [13.78, 1.08, 5.01, 25.88], [20.2, 1.09, 2.83, 12.35], [27.22, 0.85, 7.34, 5.02], [42.18, 0.32, 7.48, 9.32], [60.85, 0.64, 6.54, 12.16], [94.2, 1.67, 2.72, 22.04], [138.57, 2.42, 0.35, 26.77], [208.58, 2.0, 1.2, 25.55], [309.62, 0.36, 0.9, 22.41], [465.83, 0.6, 1.06, 21.49], [694.97, 0.5, 0.24, 19.4], [1040.55, 0.64, 0.39, 17.43]], "highest_potential_energy": {"eV": 27.09, "as_percent_of_the_kick": 76, "fs": 131.6, "the_struck_atom's_distance_from_its_site_Å": 2.35}, "most_kinetic_energy_of_another_atom": {"element": "W", "eV": 23.35, "fs": 24.9}, "closest_approaches_Å": {"Se–Se": 2.0, "Se–W": 1.53, "W–W": 2.21}, "error_of_the_PAW_files_for_two_free_atoms_that_close_as_percent_of_the_kick": {"Se–Se": 0.0, "Se–W": -2.6, "W–W": 0.2}}, "what_it_leaves_in_r²SCAN": {"kick_eV": 35.7, "the_struck_atom_ends": "on its own site, 0.1 Å from its start", "empty_sites": [{"element": "W", "from_the_struck_atom's_site_Å": 2.53}], "atoms_out_of_place": 2, "those_atoms": [{"atom": "another W (number 61)", "moved_Å": 2.78, "nearest_site": "Se", "from_that_site_Å": 1.38, "from_the_nearest_empty_site_or_its_periodic_image_Å": 2.78, "shares_that_site_with_number": 149, "neighbours_Å": [["Se", 2.28], ["Se", 2.49], ["Se", 2.49], ["W", 2.53], ["W", 2.53], ["Se", 2.58], ["W", 3.17]]}, {"atom": "another Se (number 149)", "moved_Å": 0.97, "nearest_site": "Se", "from_that_site_Å": 0.97, "from_the_nearest_empty_site_or_its_periodic_image_Å": 5.0, "shares_that_site_with_number": 61, "neighbours_Å": [["W", 2.28], ["W", 2.66], ["Se", 2.96], ["Se", 3.0], ["Se", 3.0]]}], "atoms_that_took_a_like_atom's_site": 0, "stored_energy_eV": 9.05, "stored_as_percent_of_the_kick": 25}, "energies_by_method": {"about": "Single points in VASP, without spin, on the r²SCAN structures from the kick of 35.7 eV, each less the perfect cell's energy in the same method. They show how far the methods agree on the energies behind the threshold, and aren't thresholds themselves.", "potential_energy_of_its_highest_frame": {"r²SCAN": {"eV": 27.1}, "PBEsol": {"eV": 25.12, "percent_over_r²SCAN": -7.3}, "RPBE": {"eV": 25.66, "percent_over_r²SCAN": -5.3}, "HSE06": {"eV": 28.36, "percent_over_r²SCAN": 4.7}, "with_other_settings": {"r²SCAN on four k-points": {"eV": 27.01, "percent_over_r²SCAN": -0.3}}, "the_methods_agree_on_its_sign": true}, "energy_stored_in_the_relaxed_damage": {"r²SCAN": {"eV": 9.05}, "PBEsol": {"eV": 8.7, "percent_over_r²SCAN": -3.8}, "RPBE": {"eV": 9.01, "percent_over_r²SCAN": -0.4}, "HSE06": {"eV": 9.62, "percent_over_r²SCAN": 6.3}, "with_other_settings": {"r²SCAN on four k-points": {"eV": 9.04, "percent_over_r²SCAN": 0.0}}, "the_methods_agree_on_its_sign": true}, "spin": "In r²SCAN, a start from parallel moments on the atoms around the damage finds no lower state with spin."}, "projectiles_from_r²SCAN's_threshold_for_any_damage": {"about": "The least energy with which each could hand a free atom of this element 34.2 eV, in one head-on collision. These aren't a real ion's thresholds: it loses energy on its way in and pushes on several atoms at once, but in a compound can hand on more by way of another element's atom.", "ions_eV": {"H": 687.0, "He": 186.0, "B": 80.7, "F": 54.7, "Ar": 38.3, "As": 34.2, "Xe": 36.5}, "electron_keV": 721.0}, "structures": {"about": "Lengths are in Å, positions are Cartesian, and atoms are counted from 0.", "primitive_cell": {"symbols": ["W", "W", "Se", "Se", "Se", "Se"], "cell": [[3.3054, 0.0, 0.0], [-1.6527, 2.8625, 0.0], [0.0, 0.0, 13.1797]], "positions": [[0.0, 1.9084, 3.2949], [1.6527, 0.9542, 9.8848], [0.0, 1.9084, 8.2177], [1.6527, 0.9542, 4.962], [1.6527, 0.9542, 1.6278], [0.0, 1.9084, 11.5519]]}, "struck_atom_of_the_primitive_cell": 2, "supercell_in_primitive_vectors": [[3, 2, -1], [2, 3, 1], [5, 0, 0]], "struck_atom_of_the_supercell": {"number": 2, "starts_at": [0.0, 1.908, 8.22]}, "supercell_after_the_kick_of_35.7_eV": {"symbols": ["W", "W", "Se", "Se", "Se", "Se", "W", "W", "Se", "Se", "Se", "Se", "W", "W", "Se", "Se", "Se", "Se", "W", "W", "Se", "Se", "Se", "Se", "W", "W", "Se", "Se", "Se", "Se", "W", "W", "Se", "Se", "Se", "Se", "W", "W", "Se", "Se", "Se", "Se", "W", "W", "Se", "Se", "Se", "Se", "W", "W", "Se", "Se", "Se", "Se", "W", "W", "Se", "Se", "Se", "Se", "W", "W", "Se", "Se", "Se", "Se", "W", "W", "Se", "Se", "Se", "Se", "W", "W", "Se", "Se", "Se", "Se", "W", "W", "Se", "Se", "Se", "Se", "W", "W", "Se", "Se", "Se", "Se", "W", "W", "Se", "Se", "Se", "Se", "W", "W", "Se", "Se", "Se", "Se", "W", "W", "Se", "Se", "Se", "Se", "W", "W", "Se", "Se", "Se", "Se", "W", "W", "Se", "Se", "Se", "Se", "W", "W", "Se", "Se", "Se", "Se", "W", "W", "Se", "Se", "Se", "Se", "W", "W", "Se", "Se", "Se", "Se", "W", "W", "Se", "Se", "Se", "Se", "W", "W", "Se", "Se", "Se", "Se"], "cell": [[6.6108, 5.7251, -13.1797], [1.6527, 8.5876, 13.1797], [16.5269, 0.0, 0.0]], "positions": [[-0.01, 1.88, 3.38], [1.69, 1.01, 9.87], [0.06, 1.95, 8.21], [1.66, 0.93, 5.01], [1.63, 0.96, 1.67], [-0.02, 1.91, 11.46], [3.3, 1.9, 3.33], [5.0, 0.99, 9.88], [3.35, 1.94, 8.22], [4.96, 0.94, 4.97], [4.94, 0.95, 1.64], [3.35, 1.94, 11.54], [1.63, 4.76, 3.35], [3.35, 3.85, 9.88], [1.7, 4.8, 8.22], [3.31, 3.81, 5.0], [3.29, 3.81, 1.68], [1.69, 4.8, 11.54], [6.6, 1.9, 3.3], [8.28, 1.04, 9.85], [6.6, 1.95, 8.2], [8.25, 0.95, 4.96], [8.26, 0.95, 1.63], [6.64, 1.98, 11.53], [4.95, 4.77, 3.32], [6.64, 3.87, 9.85], [4.97, 4.79, 8.19], [6.61, 3.81, 4.97], [6.59, 3.81, 1.64], [5.0, 4.8, 11.53], [3.3, 7.63, 3.32], [5.01, 6.69, 9.85], [3.33, 7.62, 8.2], [4.96, 6.68, 4.97], [4.94, 6.67, 1.64], [3.37, 7.64, 11.53], [9.91, 1.91, 3.3], [11.55, 1.52, 9.59], [9.74, 2.06, 8.02], [11.55, 0.94, 4.98], [11.57, 0.96, 1.65], [9.92, 2.06, 11.46], [8.25, 4.77, 3.29], [9.87, 3.94, 9.79], [8.24, 4.85, 8.14], [9.9, 3.82, 4.96], [9.91, 3.82, 1.64], [8.28, 4.84, 11.52], [6.6, 7.63, 3.29], [8.31, 6.71, 9.83], [6.66, 7.58, 8.14], [8.26, 6.68, 4.95], [8.25, 6.68, 1.62], [6.67, 7.63, 11.52], [4.95, 10.49, 3.3], [6.68, 9.45, 9.79], [4.99, 10.28, 8.02], [6.61, 9.53, 4.96], [6.6, 9.54, 1.63], [5.09, 10.44, 11.46], [13.21, 1.9, 3.33], [12.63, -0.33, 10.92], [13.35, 2.05, 8.11], [14.85, 0.93, 5.0], [14.87, 0.95, 1.68], [13.16, 2.01, 11.58], [11.56, 4.77, 3.31], [13.28, 3.9, 9.82], [11.6, 4.87, 8.17], [13.18, 3.81, 5.01], [13.22, 3.81, 1.67], [11.57, 4.83, 11.47], [9.91, 7.63, 3.29], [11.62, 6.75, 9.85], [9.98, 7.68, 8.17], [11.55, 6.68, 4.97], [11.57, 6.67, 1.64], [9.96, 7.67, 11.51], [8.26, 10.49, 3.29], [10.0, 9.56, 9.85], [8.36, 10.48, 8.17], [9.91, 9.54, 4.95], [9.91, 9.54, 1.63], [8.31, 10.48, 11.47], [6.6, 13.35, 3.32], [8.36, 12.42, 9.82], [6.8, 13.4, 8.09], [8.26, 12.39, 4.97], [8.26, 12.41, 1.64], [6.66, 13.28, 11.57], [14.84, 4.77, 3.37], [16.58, 3.83, 9.87], [14.95, 4.83, 8.2], [16.51, 3.8, 5.03], [16.47, 3.78, 1.77], [14.91, 4.8, 11.52], [13.22, 7.63, 3.31], [14.94, 6.73, 9.87], [13.29, 7.69, 8.2], [14.86, 6.7, 5.01], [14.87, 6.66, 1.67], [13.27, 7.68, 11.53], [11.56, 10.49, 3.3], [13.29, 9.59, 9.87], [11.65, 10.54, 8.2], [13.21, 9.55, 4.97], [13.22, 9.53, 1.64], [11.62, 10.53, 11.53], [9.91, 13.35, 3.32], [11.64, 12.45, 9.87], [10.01, 13.4, 8.2], [11.57, 12.39, 4.97], [11.56, 12.41, 1.64], [9.96, 13.38, 11.52], [16.52, 7.63, 3.33], [18.23, 6.71, 9.88], [16.59, 7.68, 8.21], [18.17, 6.68, 5.0], [18.16, 6.67, 1.68], [16.58, 7.67, 11.55], [14.87, 10.5, 3.3], [16.59, 9.58, 9.88], [14.95, 10.55, 8.22], [16.52, 9.55, 4.98], [16.52, 9.53, 1.65], [14.93, 10.54, 11.55], [13.22, 13.35, 3.3], [14.93, 12.45, 9.88], [13.29, 13.4, 8.21], [14.87, 12.4, 4.96], [14.87, 12.4, 1.63], [13.27, 13.4, 11.55], [18.17, 10.49, 3.3], [19.9, 9.52, 9.85], [18.26, 10.6, 8.28], [19.82, 9.54, 4.97], [19.82, 9.53, 1.64], [18.26, 10.44, 11.56], [16.52, 13.36, 3.29], [18.26, 12.46, 10.04], [16.65, 13.39, 8.28], [18.18, 12.4, 4.96], [18.18, 12.4, 1.63], [16.51, 13.47, 11.56], [19.83, 13.35, 3.3], [21.96, 12.11, 9.58], [20.03, 13.48, 8.54], [21.47, 12.39, 4.97], [21.48, 12.4, 1.64], [19.37, 13.1, 12.36]]}}, "run_times": ["r²SCAN+rVV10 relaxation of the crystal's own cell in VASP (6 atoms): 767 s on 16 vCPUs (AMD EPYC).", "r²SCAN relaxation in VASP (150 atoms): 704 s on 32 vCPUs (AMD EPYC).", "a leg of a r²SCAN trajectory in VASP, 9 runs (150 atoms): 1,082 to 7,239 s each on 32 vCPUs (AMD EPYC).", "r²SCAN relaxation after a trajectory, in VASP (150 atoms): 792 s on 32 vCPUs (Intel Xeon).", "single points in VASP (r²SCAN, PBEsol, RPBE), 3 runs (150 atoms): 214 to 374 s each on 32 vCPUs (AMD EPYC).", "single point in VASP (r²SCAN), 4 runs (150 atoms): 404 to 1,629 s each on 32 vCPUs (AMD EPYC).", "single points in VASP (r²SCAN, HSE06), 3 runs (150 atoms): 3,413 to 4,330 s each on 32 vCPUs (Intel Xeon).", "r²SCAN single point in VASP, with Bader's charges by critic2 (150 atoms): 245 s on 32 vCPUs (AMD EPYC)."]}